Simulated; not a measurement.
{"formula": "Cs2SrThSe4", "space_group": "P2/m", "property": "relaxed structure and formation energy", "method": {"name": "r²SCAN+rVV10", "program": "our DFT code"}, "notes": ["A learned potential took the relaxation's first steps, and DFT finished it. No distortion of lower symmetry was looked for, except any that an order of spins or orbitals brings, so the crystal may be unstable against one.", "The values with spin–orbit coupling rest on a further run, with no atom moved. All the others leave it out. In our tests on ThN and ThTe, the coupling raised the formation energy by 0.01 eV per atom in our DFT code, but by 0.06 and 0.03 in VASP.", "The hull is built from a list of measured and predicted phases of these elements, in the same method. Most of those were relaxed by a learned potential and then loosely by DFT, which in a few left the potential's cell as it was.", "In our tests the cohesive energies of Th to Cm missed by up to 1 eV per atom.", "A label such as Cs1 counts that element's sites, in the structure's order.", "The formation energy is relative to bcc Cs, fcc Sr (ferromagnetic in r²SCAN+rVV10, unlike the real metal; the moments lower that metal by about 8 meV per Sr atom), fcc Th and trigonal Se.", "Our list of phases has no other structure of this formula, so none was compared.", "Thorium has no stable isotope, so this crystal is radioactive.", "The gap in r²SCAN+rVV10 is typically 20 to 30% too narrow, by our tests."], "values": {"formation_energy_eV_per_atom": -1.974, "energy_above_hull_meV_per_atom": 0, "cohesive_energy_eV_per_atom": 4.56, "band_gap_eV": 2.21, "gap_is_direct": false, "least_direct_gap_eV": 2.23, "density_g_per_cm3": 5.27, "volume_Å3_per_atom": 35.52, "magnetic_order": "none", "formation_energy_with_spin_orbit_eV_per_atom": -1.974, "band_gap_with_spin_orbit_eV": 2.15, "least_direct_gap_with_spin_orbit_eV": 2.15, "dimensions_of_bonding": 3, "is_polar": false, "nearest_neighbours_Å": {"Th–Se": 2.89, "Sr–Se": 3.1, "Cs–Se": 3.54}, "neighbours": {"Cs1": "6 Se (4 at 3.67 and 2 at 3.73 Å) [CsSe₆ octahedron, angles 74 to 106°]", "Cs2": "6 Se (2 at 3.54 and 4 at 3.56 Å)", "Sr": "6 Se (4 at 3.10 and 2 at 3.12 Å) [SrSe₆ octahedron, angles 82 to 98°]", "Th": "6 Se (2 at 2.89 and 4 at 2.97 Å) [ThSe₆ octahedron, angles 83 to 97°]", "Se1": "1 Th at 2.89 Å, 2 Sr at 3.10 Å and 3 Cs (2 at 3.56 and 1 at 3.73 Å)", "Se2": "2 Th at 2.97 Å, 1 Sr at 3.12 Å and 3 Cs (1 at 3.54 and 2 at 3.67 Å)"}, "lowest_mixture_of_other_formulas": [{"formula": "Cs2ThSe3", "space_group": "C2/m", "share_of_atoms": 0.75, "formation_energy_eV_per_atom": -1.822, "structure_is_from": "Alexandria"}, {"formula": "SrSe", "space_group": "Fm-3m", "share_of_atoms": 0.25, "formation_energy_eV_per_atom": -2.388, "structure_is_from": "the Materials Project"}], "energy_above_that_mixture_meV_per_atom": -11}, "structure": {"cell": {"a": 7.694, "b": 4.44, "c": 8.699, "beta": 107.04}, "sites": [["Cs", "1a", 0, 0, 0], ["Cs", "1e", 0.5, 0.5, 0], ["Sr", "1f", 0, 0.5, 0.5], ["Th", "1g", 0.5, 0, 0.5], ["Se", "2m", 0.2523, 0, 0.6934], ["Se", "2n", 0.2852, 0.5, 0.3083]], "relaxed_in": "r²SCAN+rVV10", "before_relaxation": {"source": "a calculated one from the Alexandria database", "space_group": "P2/m", "cell": {"a": 7.809, "b": 4.496, "c": 8.771, "beta": 107.16}, "sites": [["Cs", "1a", 0, 0, 0], ["Cs", "1e", 0.5, 0.5, 0], ["Sr", "1f", 0, 0.5, 0.5], ["Th", "1g", 0.5, 0, 0.5], ["Se", "2m", 0.2534, 0, 0.6913], ["Se", "2n", 0.2878, 0.5, 0.3104]]}}, "notes_on_the_results": {"notes": ["Through its 6 Se, Sr shares edges with 2 Sr and 4 Th. Through its 6 Se, Th shares edges with 4 Sr and 2 Th. That count leaves out Cs.", "The relaxed crystal is itself among the listed phases, one from Alexandria.", "No moments survive from a start with parallel spins.", "The band gap is indirect, from the zone-boundary point k = (0.5, 0, −0.5) to Γ. The least direct gap lies at Γ. Here k is in the reciprocal axes of the conventional cell."], "on_the_method": {"known_error": "On compounds with a large volume per atom in our tests, it missed measured formation enthalpies by 0.06 eV per atom and volumes by 1.7% on average. Its competing phases and elements may have used any of our builds. Put on one zero, their energies agreed within 0.13 meV per atom in nine of ten, but about one magnetic run in fifty ended in another state."}}, "run_times": {"relaxation_and_ground_state": ["The learned potential PET-MAD, first guess at the structure, which DFT may not use (8 atoms): 16 s on 4 vCPUs (AMD EPYC).", "Our DFT code, r²SCAN+rVV10 single point, 2 runs (8 atoms): 11 s (24 k-points) and 14 s (32 k-points, spin-polarised) on 4 vCPUs.", "Our DFT code, r²SCAN+rVV10 relaxation (8 atoms, 32 k-points, 6 steps): 22 s on 4 vCPUs (Intel Xeon).", "Our DFT code, r²SCAN+rVV10 relaxation (8 atoms, 140 k-points, 4 steps): 12 s on 16 vCPUs (AMD EPYC).", "Our DFT code, r²SCAN+rVV10 single point with band energies (8 atoms, 32 k-points, bands at 96 k-points): 6 s on 16 vCPUs (AMD EPYC).", "Our DFT code, r²SCAN+rVV10 single point with band energies (8 atoms, 32 k-points, bands at 21 k-points): 21 s on 4 vCPUs (Intel Xeon).", "Our DFT code, r²SCAN+rVV10+SOC single point with band energies (8 atoms, 24 k-points, bands at 12 k-points): 21 s on 16 vCPUs (Intel Xeon).", "Together these used 16 vCPU-minutes."]}}